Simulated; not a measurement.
{"formula": "BaLa2O4", "space_group": "Fd-3m", "property": "Seebeck coefficient against doping and temperature", "of": {"carriers": "holes"}, "method": {"name": "Boltzmann equation at a constant relaxation time, on r²SCAN's bands with spin–orbit coupling", "program": "The DFT code and BoltzTraP2 26.3.1", "known_error": "In our only tests with gaps over 1 eV in r²SCAN, on three oxides and TiCoSb, whose gaps reach 2.2 eV, it fell short of all 14 measured coefficients, typically by a third."}, "notes": ["BoltzTraP2 interpolated the bands from 30 k-points that symmetry leaves distinct, and misses further points near the edges by about 5 meV.", "Each mass is that of one parabolic band with as many holes and the same conductivity or Seebeck coefficient.", "While one sign of carrier conducts, the coefficient depends on how the relaxation time changes with energy, and not on its length. The second set of values has scattering in proportion to the density of states, which in doped crystals missed measurements by more, nearly always falling short, and sometimes had the wrong sign.", "Doping only moves the Fermi level in the static crystal's bands, which is crude at 10²¹ per cm³. Phonon drag and polarons are left out, and whether the crystal can be so doped or so heated isn't calculated.", "The remaining notes are on the crystal's structure and ground state.", "The gap in r²SCAN is typically 20 to 30% too narrow, by our tests."], "caution": "Some of these results are doubtful; see the notes after them.", "values": {"net_doping_per_cm3": [1e+18, 1e+19, 1e+20, 1e+21], "seebeck_coefficient_microvolt_per_K": {"300 K": [682, 484, 296, 138], "600 K": [790, 591, 394, 202], "900 K": [838, 640, 442, 245]}, "seebeck_coefficient_with_scattering_by_density_of_states_microvolt_per_K": {"300 K": [563, 365, 177, 37], "600 K": [698, 500, 303, 117], "900 K": [768, 569, 371, 177]}, "conductivity_over_relaxation_time_1e18_per_ohm_m_s": {"300 K": [0.014, 0.14, 1.4, 11], "600 K": [0.0071, 0.071, 0.7, 6.1], "900 K": [0.0041, 0.041, 0.41, 3.7]}, "fermi_level_below_the_valence_band_top_eV": {"300 K": [-0.13, -0.07, -0.01, 0.07], "600 K": [-0.36, -0.24, -0.12, 0.01], "900 K": [-0.61, -0.43, -0.25, -0.07]}, "conductivity_mass_in_electron_masses": {"300 K": [2.0, 2.0, 2.0, 2.5], "600 K": [4.0, 4.0, 4.1, 4.6], "900 K": [6.8, 6.9, 6.9, 7.5]}, "seebeck_mass_in_electron_masses": {"300 K": [4.3, 4.3, 4.6, 5.4], "600 K": [5.0, 5.0, 5.0, 4.9], "900 K": [4.8, 4.8, 4.8, 4.7]}, "highest_power_factor_over_relaxation_time_1e10_W_per_m_K2_s": {"300 K": 22, "600 K": 25, "900 K": 23}, "doping_at_that_power_factor_per_cm3": {"300 K": 8e+20, "600 K": 1e+21, "900 K": 1e+21}, "seebeck_coefficient_at_that_power_factor_microvolt_per_K": {"300 K": 152, "600 K": 202, "900 K": 245}, "gap_of_these_bands_eV": 3.92}, "structure": {"origin_choice": 2, "cell": {"a": 10.492}, "sites": [["Ba", "8a", 0.125, 0.125, 0.125], ["La", "16d", 0.5, 0.5, 0.5], ["O", "32e", 0.2679, 0.2679, 0.2679]], "relaxed_in": "r²SCAN", "starting_structure": "a calculated one from the Materials Project"}, "ground_state": {"method": "r²SCAN", "program": "dft", "energy_above_hull_meV_per_atom": 22, "magnetic_order": "none"}, "notes_on_the_results": {"notes": ["The bands have a gap of 3.92 eV, against a gap of 3.95 eV without spin–orbit coupling. r²SCAN puts empty f bands too low and filled ones too high, so these results would be unreliable if the narrow f bands of La lay near a band edge, which this calculation doesn't tell.", "Within 0.3 eV of their top, the valence bands have maxima at Γ (one valley, shared by 2 bands), at Γ (one valley, 0.03 eV lower), at X (3 valleys, shared by 2 bands, 0.07 eV lower), at X (3 valleys, 0.18 eV lower) and further off at other points. Valleys with a barrier of under 15 meV between them count as one.", "The highest power factor is sought among the dopings of 10¹⁷ to 10²¹ per cm³ that give the coefficient the carriers' own sign, and leave the Fermi level within 0.5 eV of the gap. At 600 and 900 K it is still rising at one of those limits.", "The remaining notes are on the crystal's structure and ground state.", "The crystal lies 22 meV per atom above another structure of this formula, one from the Materials Project in space group Pnma."]}, "run_times": {"this_property": ["r²SCAN+SOC single point with band energies, 3 runs (14 atoms, 3×3×3 k-mesh): from 9 s (bands at 10 k-points) to 18 s (bands at 38 k-points) on 16 vCPUs (AMD EPYC), summing to 37 s.", "BoltzTraP2, band interpolation and Boltzmann transport (14 atoms, 19 bands, 30 irreducible k-points): 5 s on 4 vCPUs (AMD EPYC).", "BoltzTraP2, band interpolation and search for valleys (14 atoms, 19 bands, 30 irreducible k-points): 3 s on 4 vCPUs (AMD EPYC).", "Together these used 10 vCPU-minutes."]}}